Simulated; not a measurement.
{"formula": "Tl3SeI", "space_group": "P6_3/mmc", "property": "refractive index and optical absorption", "method": {"name": "r²SCAN+rVV10 by independent particles, moved to HSE06's gap, without excitons, local fields, phonons or spin–orbit coupling", "program": "dft", "known_error": "In our tests on 54 crystals with direct gaps over 1.2 eV, it missed the refractive index measured below the gap by 3% on average, while Abbe numbers were about a quarter too high, and absorption near the edge was often only half the measured."}, "notes": ["If p, d or f levels of Tl and I form a band edge, spin–orbit coupling mixes them, which can shrink the spread between polarisations.", "The onsets share the error of HSE06's gap. In our tests on ten halides of Tl or Pb, HSE06 without spin–orbit coupling missed the measured gap by 0.3 eV on average, either way.", "In our tests on five halides of Tl or Pb, HSE06's gap with the coupling was 0.4 to 1.0 eV narrower than the measured one.", "The remaining notes are on the crystal's structure and ground state.", "Without spin–orbit coupling, the gap in r²SCAN+rVV10 of a halide of Tl or Pb is typically about 10% too narrow.", "With spin–orbit coupling a gap in r²SCAN+rVV10 is usually too narrow, so it needn't be nearer the real one than the gap without."], "caution": "Some of these results are doubtful; see the notes after them.", "values": {"refractive_index_at_long_wavelengths": 2.91, "electronic_permittivity": 8.49, "refractive_index_at_589_nm": 3.47, "refractive_index_at_589_nm_by_polarisation": {"across c": 3.57, "along c": 3.25}, "birefringence_at_long_wavelengths": 0.275, "birefringence_at_589_nm": 0.325, "abbe_number": null, "onset_of_direct_absorption_at_1_per_μm_eV": 1.55, "onset_above_band_gap_eV": 0.03, "onset_of_direct_absorption_at_10_per_μm_eV": 2.33, "direct_absorption_at_589_nm_per_μm": 4.9, "efficiency_of_an_ideal_solar_cell_0.5_μm_thick_by_direct_absorption_percent": 30.0}, "structure": {"cell": {"a": 7.429, "c": 7.562}, "sites": [["Tl", "6h", 0.8219, 0.6438, 0.25], ["Se", "2a", 0, 0, 0], ["I", "2c", "1/3", "2/3", 0.25]], "relaxed_in": "r²SCAN+rVV10", "starting_structure": "a calculated one, made by putting other elements into a structure from the Materials Project or the Crystallography Open Database and relaxing it with the learned potential PET-OMat"}, "ground_state": {"method": "r²SCAN+rVV10", "program": "dft", "energy_above_hull_meV_per_atom": 38, "magnetic_order": "none"}, "notes_on_the_results": {"notes": ["Every transition is moved up by 0.19 eV, which makes the least direct gap 1.51 eV, as in HSE06. That is also its band gap.", "The transition across r²SCAN+rVV10's least direct gap, at M, is allowed: its Kane energy 2|p|²/m is 2.05 eV, as a mean over polarisations (3.1 across c and 0.00 along c).", "Some polarisation reaches 1 per μm at 1.53 eV, and at 2.08 eV all of them do, a spread of 0.55 eV. By axis, it is first reached at 1.53 eV across c and 2.08 eV along c.", "Up to 9 eV, the mean ε₂, smoothed by 0.1 eV, has a peak of 16 at 4.0 eV.", "Light of 589 nm lies above the direct gap, so the index there is the real part of a complex one, which we haven't tested and which can change fast with the wavelength. The mean index rises by 0.3063 from 656 to 486 nm, for an Abbe number of 8.1, which doesn't count, since the crystal absorbs at or near those wavelengths.", "Sunlight (AM1.5G) offers 28.5 mA/cm² above the band gap of 1.51 eV, of which a film 500 nm thick on a mirror, with no reflection at its front, absorbs 26.8. With only the radiative loss of a perfect absorber with that gap, a film's efficiency would be 30.0%.", "Spin–orbit coupling, which is left out, narrows the least direct gap by 0.23 eV, and may move the onsets by as much. The absorption at 589 nm could then be much stronger."]}, "run_times": {"this_property": ["HSE06 single point with band energies (10 atoms, 4×4×4 k-mesh, bands at 1 k-point): 30 s on 16 vCPUs (Intel Xeon).", "r²SCAN+rVV10 single point with independent-particle optics (10 atoms, 4×4×4 k-mesh, 134 bands, k·p interpolation between the k-points): 85 s on 4 vCPUs (Intel Xeon).", "r²SCAN+rVV10 single point with independent-particle optics (10 atoms, 4×4×4 k-mesh, 1 k-point for the optics, 18 empty bands): 54 s on 4 vCPUs (Intel Xeon).", "Together these used 17 vCPU-minutes."]}}